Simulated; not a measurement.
{"formula": "Rb2Pt(CN)4", "space_group": "Imma", "property": "lattice thermal conductivity", "of": {"temperature_K": 600}, "method": {"name": "the phonons' Boltzmann equation with three-phonon, four-phonon and isotope scattering, and wave-like tunnelling between branches, on forces from r²SCAN", "program": "The DFT code, phono3py 4.13 and FourPhonon 1.3, with our own scripts for the force constants", "known_error": "In our tests near 300 K, some in PBEsol, crystals that were too anharmonic for this method or had imaginary modes came out at 0.3 to 4 times the measured value."}, "notes": ["An element's sites are numbered in the order in which the structure lists them.", "Wavevectors q are in the reciprocal axes of the conventional cell.", "The values leave out spin–orbit coupling.", "The remaining notes are on the crystal's structure and ground state.", "The gap in r²SCAN is typically 20 to 30% too narrow, by our tests.", "With spin–orbit coupling a gap in r²SCAN is usually too narrow, so it needn't be nearer the real one than the gap without."], "caution": "Some of these results are doubtful; see the notes after them.", "structure": {"cell": {"a": 7.435, "b": 11.167, "c": 11.184}, "sites": [["Rb", "4a", 0, 0, 0], ["Rb", "4e", 0, 0.25, 0.7221], ["Pt", "4c", 0.25, 0.25, 0.25], ["C", "8g", 0.25, 0.0727, 0.25], ["C", "8i", 0.2373, 0.25, 0.0733], ["N", "8g", 0.25, 0.5315, 0.25], ["N", "8i", 0.2206, 0.25, 0.9699]], "relaxed_in": "r²SCAN", "starting_structure": "a measured one from the Crystallography Open Database"}, "values": {"conductivity_W_per_m_K": null}, "ground_state": {"method": "r²SCAN", "program": "dft", "energy_above_hull_meV_per_atom": 0, "magnetic_order": "none"}, "notes_on_the_results": {"notes": ["The conductivity isn't settled, since at 600 K the calculated widths of its phonons are on average 73.5% of their frequencies, counting none as over 100%, and we trust this perturbation theory only up to 8%. Without four-phonon scattering, whose calculated rates are unsure once they are so high, the mean width would be 12.0%. The fitted force constants give no imaginary phonon.", "The solution itself came to 1.27 W/(m K), as a mean over directions. That and the figures below may be far off, and count as no values. In our tests, crystals that were too anharmonic mostly came out at 0.4 to 0.9 times their measured conductivities, but CuI at 4 times. The force constants were fitted to the forces in 64 randomly displaced supercells, with Born charges found by perturbation theory with r²SCAN.", "By direction, the solution came to 0.11 W/(m K) along a, 1.81 along b and 1.89 along c.", "The heat capacity is 1.69 MJ/(m³ K). In displacements as large as classical thermal motion's, the cubic forces are 24% of the harmonic ones. The strongest bonds set that figure, which says little of a loosely held atom. Over all the modes, most of which carry little heat, the phonons' widths are on average 73.5% of their frequencies, and would be 12.0% without four-phonon scattering. Four-phonon collisions make 71% of the scattering of those that carry the heat.", "Half of the heat is carried by phonons below 24 cm⁻¹, and nine tenths below 93, in a spectrum that reaches 2217 and whose widest gap runs from 525 to 2169. Half is carried by free paths of over 0.96 nm, in modes that hold 0.67% of the heat capacity. Half is carried by phonons that are faster than 1.5 km/s, and half by those that live longer than 0.59 ps. These medians follow whichever modes still carry the heat, so more scattering can raise them. Those figures are of the mean over directions. In the worst one, half of the heat is carried by modes that hold 0.59% of the heat capacity, and the carriers' velocities have a median component that way of 1.0 km/s, and their lifetimes a median of 0.40 ps. In the best, those are 0.24%, 1.3 km/s and 0.81 ps.", "By frequency, in steps of 20 cm⁻¹ from zero, the shares of the heat are 32, 38, 7, 7, 8 and 3%, with 5% above 120. By branch, counted from the lowest at each wavevector, the first 6 carry 14, 32, 23, 1, 1 and 1%, and the other 60 together 27%.", "These are the 8 modes with the largest shares of the heat on this mesh of 350 wavevectors, each with its number of equivalent wavevectors, its frequency, speed and lifetime, and their joint share: branch 3 at q = (0, 1/5, 0), ×2, 23 cm⁻¹, 3.6 km/s, 1.9 ps, 5.2%; branch 2 at q = (0, 1/5, 0), ×2, 9 cm⁻¹, 1.6 km/s, 8.5 ps, 4.5%; branch 2 at q = (0, 0, 1/5), ×2, 9 cm⁻¹, 1.5 km/s, 9.1 ps, 4.5%; branch 3 at q = (0, 0, 1/5), ×2, 20 cm⁻¹, 3.2 km/s, 1.7 ps, 3.8%; branch 3 at q = (1/7, 0, 1/5), ×4, 23 cm⁻¹, 2.8 km/s, 1.0 ps, 3.1%; branch 2 at q = (1/7, 0, 1/5), ×4, 13 cm⁻¹, 1.3 km/s, 4.1 ps, 2.8%; branch 3 at q = (1/7, 0, 0), ×2, 14 cm⁻¹, 1.9 km/s, 3.0 ps, 2.5%; branch 3 at q = (0, 1/5, 1/5), ×4, 29 cm⁻¹, 3.2 km/s, 0.60 ps, 2.2%. The modes nearest Γ also stand for the longer waves that the mesh misses, so their shares, and those of the lowest frequencies, depend on the mesh. The four-phonon rates are sampled at random, so the lifetime and share of a mode that is scattered mostly that way can be far off.", "It would be 14% higher without four-phonon scattering, the same with one isotope of each element, and the same by relaxation times. Tunnelling between modes gives 97% of it, or 1.2 W/(m K), which is left out of the shares of the heat above. In grains of 100 nm, whose walls scatter every phonon, it is 1.27 W/(m K), or 100% as much. That includes 1.2 W/(m K) of tunnelling, which was calculated again with the walls' scattering added to the modes' widths. Of the heat in those grains, tunnelling aside, half is carried below 24 cm⁻¹ and nine tenths below 95, and the lowest three branches carry 68%. With tunnelling, the conductivity within such a grain is 0.11 W/(m K) along a, 1.80 along b and 1.89 along c. Tunnelling isn't calculated again for the mean values without four-phonon scattering and with one isotope of each element, but is held at 1.2 W/(m K).", "By the fitted force constants, the lowest optical mode at Γ is 38 cm⁻¹, moving the atoms mostly along a, with 79% of its kinetic energy on Pt and 12% on Rb (11% on Rb1); and the lowest mode of the waves that double the cell, at q = (0, 1/2, 1/2), is 17 cm⁻¹, moving the atoms mostly along a, with 63% of its kinetic energy on Rb (48% on Rb2 and 15% on Rb1) and 27% on N (16% on N1 and 12% on N2). Under 40 cm⁻¹ the fit can be off by tens of cm⁻¹, and can hide a weak instability. A mode can be low because its atoms are heavy, so these shares needn't show which atom is held most loosely.", "At 600 K its phonons are strongly damped. Heat then also shifts their frequencies, which is left out, and can change the value by a third or more. The widths and the four-phonon share may be too high, and the conductivity too low, since the crystal has stiff bonds, with phonons up to 2217 cm⁻¹, and where such bonds swing, as in a molecular ion, this method can overstate four-phonon scattering.", "A separate calculation of its harmonic spectrum, by frozen waves, found no imaginary mode at its own wavevectors."]}, "run_times": {"this_property": ["Drawing of randomly displaced supercells: 2 s on 4 vCPUs (Intel Xeon).", "r²SCAN single point, 68 runs: from 6 s (66 atoms, 4 k-points) to 21 s (110 atoms, 4 k-points) on 16 vCPUs (AMD EPYC), summing to 14 min.", "r²SCAN DFPT permittivity and Born charges with their ground state (22 atoms, 32 k-points, further k-points of its own for the field's response): 46 s on 16 vCPUs (AMD EPYC).", "phono3py and FourPhonon, phonon Boltzmann transport with three-phonon scattering and randomly sampled four-phonon processes, after a fit of force constants to given forces (22 atoms, 350 three-phonon q-points): 7.7 min on 16 vCPUs (Intel Xeon).", "Together these used 6.0 vCPU-hours."]}}